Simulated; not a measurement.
{"formula": "C12H8O4Pb", "space_group": "C2/c", "property": "relaxed structure and formation energy", "method": {"name": "r²SCAN+rVV10", "program": "our DFT code", "known_error": "On molecular and organic crystals with hydrogen in our tests, none with a Hubbard U, it put 14 formation energies 0.1 eV per atom below their measured enthalpies, and made volumes 5% too small, on average. Its competing phases and elements may have used any of our builds. Put on one zero, their energies agreed within 0.13 meV per atom in nine of ten, but about one magnetic run in fifty ended in another state."}, "notes": ["The values with spin–orbit coupling rest on a further run, with no atom moved. All the others leave it out. In our tests on six compounds, our DFT code and VASP differed by 0.01 eV per atom on average in the coupling's effect on the formation energy.", "The hull is built from a list of measured and predicted phases of these elements, in the same method. Most of those were relaxed by a learned potential and then loosely by DFT, which in a few left the potential's cell as it was.", "Without spin–orbit coupling, which lowers free atoms of Tl, Pb, Bi and Po, the cohesive energy is too high.", "The formation energy leaves out zero-point energy, which matters with so much hydrogen.", "An organic compound can lie far above the hull and still keep, since its bonds change only over high barriers.", "The groups are judged by their atoms' distances, and leave out bonds to metals.", "A label such as H1 counts that element's sites, in the structure's order.", "The formation energy is relative to fcc Pb, H₂ molecules, graphite and O₂ molecules.", "Our list of phases has no other structure of this formula, so none was compared.", "The gap in r²SCAN+rVV10 is typically 20 to 30% too narrow, by our tests."], "values": {"formation_energy_eV_per_atom": -0.333, "energy_above_hull_meV_per_atom": 183, "cohesive_energy_eV_per_atom": 5.36, "band_gap_eV": 2.11, "gap_is_direct": false, "least_direct_gap_eV": 2.2, "density_g_per_cm3": 2.74, "volume_Å3_per_atom": 10.27, "magnetic_order": "none", "formation_energy_with_spin_orbit_eV_per_atom": -0.321, "band_gap_with_spin_orbit_eV": 2.1, "least_direct_gap_with_spin_orbit_eV": 2.2, "covalent_groups_of_non_metals_per_formula_unit": {"C12H8O4": 1}, "dimensions_of_bonding": 3, "is_polar": false, "nearest_neighbours_Å": {"H–C": 1.08, "C–O": 1.26, "C–C": 1.35, "Pb–O": 2.46}, "neighbours": {"Pb": "6 O (2 at 2.46, 2 at 2.47 and 2 at 2.65 Å)", "H1, H2, H3 and H4": "1 C at 1.08 to 1.09 Å", "C1": "2 O at 1.26 and 1.28 Å (121° apart) and 1 C at 1.47 Å", "C2, C3, C4 and C6": "1 H at 1.08 to 1.09 Å and 2 C at 1.35 to 1.47 Å (C–C–C 119 to 129°)", "C5": "3 C (1 at 1.40, 1 at 1.41 and 1 at 1.45 Å)", "O1": "1 C at 1.28 Å and 2 Pb at 2.47 and 2.65 Å", "O2": "1 C at 1.26 Å and 1 Pb at 2.46 Å (C–O–Pb 93°)"}, "shortest_distances_of_other_pairs_Å": {"Pb–C": 2.84}, "lowest_mixture_of_other_formulas": [{"formula": "C", "share_of_atoms": 0.407}, {"formula": "CH4", "space_group": "I-43m", "share_of_atoms": 0.233, "formation_energy_eV_per_atom": -0.258, "structure_is_from": "the Materials Project"}, {"formula": "Pb3(CO3)2(OH)2", "space_group": "C2", "share_of_atoms": 0.2, "formation_energy_eV_per_atom": -1.428, "structure_is_from": "our own calculations"}, {"formula": "H2O", "space_group": "R-3", "share_of_atoms": 0.16, "formation_energy_eV_per_atom": -1.067, "structure_is_from": "the Materials Project"}], "energy_above_that_mixture_meV_per_atom": 183}, "structure": {"cell": {"a": 24.713, "b": 5.39, "c": 7.761, "beta": 96.48}, "sites": [["Pb", "4e", 0, 0.1592, 0.25], ["H", "8f", 0.0949, 0.4368, 0.5232], ["H", "8f", 0.1569, 0.1161, 0.5511], ["H", "8f", 0.1719, 0.2715, 0.8157], ["H", "8f", 0.2359, 0.1456, 0.1485], ["C", "8f", 0.0728, 0.2252, 0.8729], ["C", "8f", 0.11, 0.4265, 0.9375], ["C", "8f", 0.1612, 0.4261, 0.8947], ["C", "8f", 0.1975, 0.1758, 0.529], ["C", "8f", 0.205, 0.4026, 0.4465], ["C", "8f", 0.2419, 0.0284, 0.5831], ["O", "8f", 0.0263, 0.2088, 0.9299], ["O", "8f", 0.0863, 0.0722, 0.7619]], "relaxed_in": "r²SCAN+rVV10", "before_relaxation": {"source": "a measured one from the Crystallography Open Database", "space_group": "C2/c", "cell": {"a": 24.8, "b": 5.467, "c": 7.999, "beta": 96.24}, "sites": [["Pb", "4e", 0, 0.1422, 0.25], ["H", "8f", 0.0999, 0.4591, 0.5101], ["H", "8f", 0.1631, 0.1331, 0.549], ["H", "8f", 0.1688, 0.3119, 0.8187], ["H", "8f", 0.2361, 0.1107, 0.1364], ["C", "8f", 0.0732, 0.2283, 0.8726], ["C", "8f", 0.111, 0.4254, 0.9377], ["C", "8f", 0.1611, 0.4302, 0.8945], ["C", "8f", 0.1978, 0.181, 0.5291], ["C", "8f", 0.2055, 0.4001, 0.4467], ["C", "8f", 0.2416, 0.0354, 0.5819], ["O", "8f", 0.028, 0.2065, 0.9332], ["O", "8f", 0.0855, 0.0865, 0.7595]]}}, "measured": ["Measured at an unlisted temperature: a = 24.800 Å, b = 5.467 Å, c = 7.999 Å and β = 96.24° (Huang et al., Crystal Growth & Design, 2010; COD 4502208). The relaxed volume is 4.7% smaller. In the measured cell, the relaxed fractional coordinates put every atom but H within 0.10 Å of its measured place, and every H within 0.24 Å. A measured place of H is often rough, above all where it was found with X-rays, which hardly see H and put it too near the atom that it is bonded to."], "notes_on_the_results": {"notes": ["DFT reaches this structure both by itself and after a learned potential has taken the relaxation's first steps. No distortion of lower symmetry was looked for, except any that an order of spins or orbitals brings, so the crystal may be unstable against one.", "Through its 6 O, Pb shares edges with 2 Pb. That count leaves out C.", "No moments survive from a start with parallel spins.", "The band gap is indirect, from Γ to the zone-boundary point k = (1, 0, 0). At their nearest, the two edges' k-points lie 0.26 Å⁻¹ apart. The least direct gap lies at the zone-boundary point k = (1, 0, 0). Here k is in the reciprocal axes of the conventional cell."]}, "run_times": {"relaxation_and_ground_state": ["The learned potential PET-MAD, first guess at the structure, which DFT may not use (50 atoms): 19 s on 4 vCPUs (Intel Xeon).", "Our DFT code, r²SCAN+rVV10 single point, 3 runs (50 atoms): from 7 s (15 k-points) to 14 s (25 k-points, spin-polarised) on 16 vCPUs (AMD EPYC), summing to 33 s.", "Our DFT code, r²SCAN+rVV10 relaxation, 4 runs (50 atoms): from 9 s (15 k-points, 3 steps) to 28 s (25 k-points, 12 steps) on 16 vCPUs (AMD EPYC), summing to 75 s.", "Our DFT code, r²SCAN+rVV10 single point with band energies, 2 runs (50 atoms, 25 k-points): 14 s (bands at 55 k-points) and 14 s (bands at 19 k-points) on 16 vCPUs (AMD EPYC).", "Our DFT code, r²SCAN+rVV10+SOC single point with band energies (50 atoms, 15 k-points, bands at 11 k-points): 19 s on 16 vCPUs (AMD EPYC).", "Together these used 43 vCPU-minutes."]}}